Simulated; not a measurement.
{"formula": "CrCo3Ni12", "space_group": "P4/mmm", "property": "relaxed structure and formation energy", "method": {"name": "r²SCAN", "program": "dft", "known_error": "On magnetic metals in our tests, it missed measured formation enthalpies by 0.08 eV per atom and volumes by 2% on average. Its competing phases and elements may have used any of our builds. Put on one zero, their energies agreed within 0.13 meV per atom in nine of ten, but about one magnetic run in fifty ended in another state."}, "notes": ["A learned potential took the relaxation's first steps, and DFT finished it. No distortion of lower symmetry was looked for, except any that an order of spins or orbitals brings, so the crystal may be unstable against one.", "The hull is built from a list of measured and predicted phases of these elements, in the same method. Most of those were relaxed by a learned potential and then loosely by DFT, which in a few left the potential's cell as it was.", "In our tests the cohesive energies of 22 transition metals missed by 0.4 eV per atom on average, and a compound carries its elements' errors in proportion.", "The states at the Fermi level are averaged over about 0.1 eV.", "A label such as Co1 counts that element's sites, in the structure's order.", "The formation energy is relative to antiferromagnetic bcc Cr, ferromagnetic fcc Co (lower in r²SCAN than its usual form) and ferromagnetic fcc Ni.", "Our list of phases has no other structure of this formula, so none was compared.", "r²SCAN puts the magnetic metals Cr, Fe and Co too low in energy beside many of their compounds, so one that has been made can seem unstable, most of all where that element is among its competing phases. In our tests, the formation energies of CoSb, Co₂P, Zr₂Co, HfCo₂, FeGe, FeSi and Cr₃Si lay about 0.1 to 0.2 eV per atom above measured ones, but those of Pt's alloys with Cr or Fe (CrPt₃, FePt, FePt₃ and Fe₃Pt) lay about as far below.", "r²SCAN can give a metal moments that are too large, or that the real one lacks, and can choose the wrong order."], "values": {"formation_energy_eV_per_atom": 0.021, "energy_above_hull_meV_per_atom": 31, "cohesive_energy_eV_per_atom": 4.57, "band_gap_eV": 0.0, "states_at_fermi_level_per_eV_per_atom": 1.06, "unenhanced_sommerfeld_coefficient_mJ_per_K2_per_mol_of_atoms": 2.49, "density_g_per_cm3": 9.0, "volume_Å3_per_atom": 10.76, "magnetic_order": "ferromagnetic", "kind_of_order_is_decided_in_this_method": true, "net_moment_μB_per_formula_unit": 16.94, "dimensions_of_bonding": 3, "is_polar": false, "nearest_neighbours_Å": {"Ni–Ni": 2.46, "Co–Ni": 2.47, "Cr–Ni": 2.47}, "neighbours": {"Cr": "12 Ni (4 at 2.47 and 8 at 2.52 Å) [cuboctahedron]", "Co1 and Co2": "12 Ni at 2.47 Å [cuboctahedron]", "Ni1": "4 Cr at 2.47 Å and 8 Ni at 2.52 Å [cuboctahedron]", "Ni2, Ni3 and Ni5": "4 Co at 2.47 Å and 8 Ni at 2.46 to 2.48 Å [cuboctahedron]", "Ni4": "8 Ni (2 at 2.46, 4 at 2.47 and 2 at 2.52 Å), 2 Co at 2.47 Å and 2 Cr at 2.52 Å [cuboctahedron]"}, "shortest_distances_of_other_pairs_Å": {"Cr–Cr": 3.49, "Co–Co": 3.49, "Cr–Co": 3.57}, "lowest_mixture_of_other_formulas": [{"formula": "CoNi8", "space_group": "I4/mmm", "share_of_atoms": 0.723, "formation_energy_eV_per_atom": -0.007, "structure_is_from": "Alexandria"}, {"formula": "CoNi", "space_group": "Pmma", "share_of_atoms": 0.214, "formation_energy_eV_per_atom": -0.024, "structure_is_from": "our own calculations"}, {"formula": "Cr", "share_of_atoms": 0.062}], "energy_above_that_mixture_meV_per_atom": 31}, "structure": {"cell": {"a": 3.491, "c": 14.123}, "sites": [["Cr", "1a", 0, 0, 0], ["Co", "1b", 0, 0, 0.5], ["Co", "2g", 0, 0, 0.2524], ["Ni", "1c", 0.5, 0.5, 0], ["Ni", "1d", 0.5, 0.5, 0.5], ["Ni", "2h", 0.5, 0.5, 0.2518], ["Ni", "4i", 0, 0.5, 0.1287], ["Ni", "4i", 0, 0.5, 0.3761]], "relaxed_in": "r²SCAN", "before_relaxation": {"source": "a calculated one from the Alexandria database", "space_group": "P4/mmm", "cell": {"a": 3.521, "c": 14.15}, "sites": [["Cr", "1a", 0, 0, 0], ["Co", "1b", 0, 0, 0.5], ["Co", "2g", 0, 0, 0.2521], ["Ni", "1c", 0.5, 0.5, 0], ["Ni", "1d", 0.5, 0.5, 0.5], ["Ni", "2h", 0.5, 0.5, 0.2508], ["Ni", "4i", 0, 0.5, 0.1258], ["Ni", "4i", 0, 0.5, 0.3754]]}}, "run_times": {"relaxation_and_ground_state": ["The learned potential PET-OMat, first guess at the structure, which DFT may not use (16 atoms): 10 s on 4 vCPUs (AMD EPYC).", "r²SCAN single point, 10 runs (16 atoms): from 29 s (196 k-points, light settings) to 1.8 min (256 k-points, spin-polarised, light settings) on 4 vCPUs (Intel Xeon), summing to 11 min.", "r²SCAN single point, 10 runs (spin-polarised): from 29 s (32 atoms, 100 k-points, light settings) to 1.7 min (32 atoms, 128 k-points, light settings) on 16 vCPUs, summing to 11 min.", "r²SCAN relaxation, 3 runs (spin-polarised): from 51 s (16 atoms, 256 k-points, 6 steps) to 2.0 min (32 atoms, 112 k-points, 6 steps) on 16 vCPUs (Intel Xeon), summing to 4.7 min.", "r²SCAN single point (32 atoms, 128 k-points, spin-polarised, light settings): 2.6 min on 16 vCPUs (Intel Xeon).", "r²SCAN single point with band energies (16 atoms, 1,200 k-points, bands at 141 k-points, spin-polarised): 4.2 min on 16 vCPUs (Intel Xeon).", "Together these used 6.7 vCPU-hours."]}}